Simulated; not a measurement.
{"formula": "Bi2(SO4)(TeO3)2", "space_group": "C2/c", "property": "point defect", "of": {"defect": "interstitial H"}, "method": {"name": "r²SCAN supercell at one k-point, searched from several starting structures in PBEsol, corrected for its size, and set against HSE06's band edges", "program": "VASP 6.6.1, with our DFT code for the band edges and the permittivity, and pydefect 0.10.1 for the correction", "known_error": "This sort of defect wasn't checked systematically, but donors' levels deeper than 0.1 eV were 0.4 eV from measured ones on average, and anion vacancies' 0.6 eV; formation energies were 0.5 eV off for Schottky and Frenkel pairs, nearly all in halides, and a like calculation of neutral oxygen vacancies was 0.8 eV off."}, "notes": ["Charges from +3 to −1 were calculated, in a supercell of 90 atoms whose images lie 9.6 Å apart. There, at one mean-value k-point, away from Γ, VASP relaxed 19 defect structures with PBEsol, and then, with r²SCAN, the best at each charge that the defect held. A relaxation stops, often at its first step in the second functional, once it is predicted to gain under 4 meV more in the first or 8 meV in the second, and that gain is counted. One that runs out of steps may have up to 50 meV left. The size correction (after Kumagai and Oba) uses a static permittivity of 14 to 21 by axis.", "Only its likeliest places were calculated, so a lower one may have been missed. Only the nearest neighbours are listed, so longer bonds may be left out. In such a compound of Bi, HSE06's gap may be too wide as well as too narrow, and the levels' depths err with it. The edges' error also passes into the formation energies of charged states, and of those with a shallow or localised carrier.", "The remaining notes are on the crystal's structure and ground state.", "With spin–orbit coupling a gap in r²SCAN is usually too narrow, so it needn't be nearer the real one than the gap without."], "caution": "Some of these results are doubtful; see the notes after them.", "values": {"host_band_gap_eV": 4.94, "stable_charges": [1, -1], "transition_levels": [{"charges": "+1/-1", "above_valence_band_eV": 3.32, "below_conduction_band_eV": 1.62}], "formation_energy_with_fermi_level_at_valence_band_top_eV": {"+1": -2.08, "0": 1.6, "-1": 4.56}, "formation_energy_with_fermi_level_in_mid_gap_eV": 0.39, "growth_for_these_energies": {"favours_the_defect": "most", "chemical_potentials_from_elements_at_0_K_eV": {"H": -0.71}, "in_equilibrium_with": ["H₂ gas at 1000 K and 1 bar"]}, "capture_of_a_carrier": {"charge_before": -1, "captures": "hole", "zero_phonon_line_eV": 2.96, "relaxation_energy_eV": 1.24, "mean_phonon_energy_meV": null, "huang_rhys_factor": null, "classical_barrier_to_nonradiative_capture_eV": null, "emission_peak_if_radiative_eV": 1.72, "emission_width_at_300_K_eV": 0.71}}, "structure": {"cell": {"a": 15.829, "b": 7.563, "c": 8.117, "beta": 112.79}, "sites": [["Bi", "8f", 0.1814, 0.1479, 0.1436], ["Te", "8f", 0.1139, 0.4263, 0.4647], ["S", "4e", 0, 0.8979, 0.25], ["O", "8f", 0.0128, 0.214, 0.9083], ["O", "8f", 0.0833, 0.0093, 0.2988], ["O", "8f", 0.1244, 0.3703, 0.2461], ["O", "8f", 0.1957, 0.2665, 0.6218], ["O", "8f", 0.2013, 0.3879, 0.0056]], "relaxed_in": "r²SCAN", "starting_structure": "a calculated one from the Materials Cloud three-dimensional crystals database, as copied in the data set Massive Atomic Diversity"}, "ground_state": {"method": "r²SCAN", "program": "our DFT code", "energy_above_hull_meV_per_atom": 0, "magnetic_order": "none"}, "notes_on_the_results": {"notes": ["Aligned by the mean electrostatic potential, HSE06's valence-band top lies 0.62 eV below r²SCAN's, and its conduction-band bottom 0.29 eV above r²SCAN's, whose gap is 4.03 eV with the supercell's settings. These values leave out spin–orbit coupling, which narrows the ground state's gap by 0.38 eV. Unless it is said below, a deep level stays put while those edges move, so its depth changes by that edge's shift.", "The level (+1/−1) takes more than one electron at once (negative U), and there the charge 0 lies 0.36 eV higher.", "At a charge of +1, it has 1 O at 1.08 Å. At a charge of −1, it has 1 O at 0.99 Å, and one O atom has moved 1.0 Å off its site.", "At a charge of −1 the defect can capture a hole from the valence-band top, which frees 2.96 eV. The atoms then rearrange, by 7.1 amu^½ Å in mass-weighted distance, and give 1.24 eV to phonons, so the emission peaks at 1.72 eV. Of that relaxation, 0.29 eV is the correction for the cell's size, mostly for the ions' polarisation beyond it. The motion and its forces are only those within the cell. An atom moves by 1.5 Å or more, so that distance is too long if a like site lies nearer. By the forces that set off that motion, the phonons' mean energy is 60 meV, and so the Huang–Rhys factor is 21. That makes the band 0.64 eV wide at half its height in the cold, and 0.71 eV at 300 K. The two states' parabolas cross 0.60 eV up, which is the classical barrier to capture without light. Any error in HSE06's gap passes into these energies. This capture is at the level (0/−1), 2.96 eV above the valence-band top and 1.98 eV below the conduction-band bottom. That isn't among the levels above, since the state at a charge of 0 misses being stable by 0.36 eV where it comes nearest. In that state, with one unpaired electron and 59% of the atoms' spin on one Te, it has 1 O at 1.00 Å. One pair of parabolas doesn't describe so long a move, so the phonons' energy, the Huang–Rhys factor and the barrier can't be trusted. The hole is taken from its band's edge, though by this method it first traps itself in this crystal, by 0.50 eV, which would lower the zero-phonon line by as much. In our tests in GaN, this method's emission peaks were 0.15 to 0.9 eV too low.", "In r²SCAN the lowest state at a charge of −1 came from the proton's own structure, and lies 0.29 eV below the best from the other starting structures. From +1 to that state the H stays bonded to O, and one Te–O bond lengthens from 1.94 to 3.23 Å.", "H is bonded at −1 as it is at +1, so it isn't a hydride there, and the two electrons are on the host.", "H₂ is taken as no richer than at 1000 K and 1 bar, and all else is at 0 K. Steam and hydrogen's other gaseous compounds are counted only as solids at 0 K, so in a crystal that hydrogen reduces easily the true formation energy is higher. With the Fermi level less than 2.08 eV above the valence-band top, or less than 0.38 eV below the conduction-band bottom, its energy is below zero, so it would form until it had pushed the Fermi level back.", "The remaining notes are on the crystal's structure and ground state.", "Without spin–orbit coupling, a wide gap in r²SCAN of an oxide of Bi is typically within about 10% of the measured edge of absorption."]}, "run_times": {"this_property": ["Our DFT code, r²SCAN single point (30 atoms, 3×3×3 k-mesh): 16 s on 4 vCPUs (AMD EPYC).", "Our DFT code, HSE06 single point with band energies (30 atoms, 16 k-points, bands at 2 k-points): 2.5 min on 16 vCPUs (AMD EPYC).", "Our DFT code, r²SCAN single point with band energies (30 atoms, 48 k-points, bands at 4 k-points): 12 s on 16 vCPUs (AMD EPYC).", "Our DFT code, r²SCAN DFPT Γ-point phonons, permittivity and Born charges with their ground state (30 atoms, 3×3×3 k-mesh, further k-points of its own for the field's response): 1.8 min on 16 vCPUs (AMD EPYC).", "Our DFT code, r²SCAN DFPT Γ-point phonons with their ground state (30 atoms, 100 k-points): 4.0 min on 16 vCPUs (AMD EPYC).", "pydefect, finite-size charge corrections, 21 runs: 2 to 3 s each on 4 vCPUs (AMD EPYC), summing to 56 s.", "Its runs, timed or not, include those on the perfect crystal, and any on an element, but not those behind its hull of competing phases."]}}